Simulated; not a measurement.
{"formula": "BaPdSi2", "space_group": "Pmmn", "property": "electric field gradients and quadrupole couplings", "method": {"name": "r²SCAN", "program": "our DFT code", "known_error": "In our tests on 74 crystals, 83 quadrupole couplings of various elements lay typically 10% from the measured ones, and within 25% four times in five, though small ones can be far off."}, "notes": ["The gradients are for atoms at rest. Vzz is the tensor's principal value of largest size. A coupling is the size of eQVzz/h, for the isotope's tabulated quadrupole moment Q (Stone, IAEA, INDC(NDS)-0833, 2021).", "The gradient at Pd is what is left of large parts that cancel. In our repeats of gradients over 0.3 × 10²¹ V/m² that passed our other checks, our DFT code's and VASP's sizes differed by over a quarter at 3 of 36 sites of Pd and 12 of 55 of Pt."], "caution": "Some of these results are doubtful; see the notes after them.", "structure": {"origin_choice": 2, "cell": {"a": 4.19, "b": 6.725, "c": 6.485}, "sites": [["Ba", "2a", 0.25, 0.25, 0.1198], ["Pd", "2b", 0.25, 0.75, 0.4182], ["Si", "4e", 0.25, 0.0557, 0.6316]], "relaxed_in": "r²SCAN", "starting_structure": "a calculated one from the Open Quantum Materials Database"}, "values": {"sites": {"Ba": {"Vzz_1e21_V_per_m2": -4.99, "asymmetry": 0.78, "Vzz_axis": "along c", "isotope": "137Ba", "quadrupole_coupling_size_MHz": 28.5, "highest_NQR_line_MHz": 15.6}, "Pd": {"Vzz_1e21_V_per_m2": 4.54, "asymmetry": 0.43, "isotope": "105Pd", "quadrupole_coupling_size_MHz": 72.5, "highest_NQR_line_MHz": 21.0}, "Si": {"Vzz_1e21_V_per_m2": 1.06, "asymmetry": 0.76}}}, "ground_state": {"method": "r²SCAN", "program": "our DFT code", "energy_above_hull_meV_per_atom": 20, "magnetic_order": "none"}, "notes_on_the_results": {"notes": ["At Pd and Si, a coarser mesh of k-points may change the gradient by up to a quarter, or by 0.04 × 10²¹ V/m² where it is small."]}, "run_times": {"this_property": ["Our DFT code, r²SCAN single point with electric field gradients, 2 runs (8 atoms): 6 s (1,040 k-points) and 15 s (2,268 k-points) on 16 vCPUs (AMD EPYC)."]}}